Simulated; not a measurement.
{"formula": "Zr6In2S", "space_group": "Fm-3m", "property": "Bader charges", "method": {"name": "r²SCAN, with Bader's analysis of the density", "program": "our DFT code", "known_error": "In our tests on over 100 crystals, our DFT code's and VASP's mean charges of an element differed by 0.01 e in the median, and by about 0.3 e at most, in perchlorates, where our DFT code's match a calculation with all the electrons."}, "notes": ["A Bader charge is not an oxidation state: in a salt it's usually smaller, and in an alloy it also counts how the atoms share the space.", "Our own script averages the atoms' charges, and gives any maximum of the density on a bond between two like atoms of a non-metal or metalloid to those atoms.", "The remaining notes are on the crystal's structure and ground state.", "In an intermetallic compound, boride, carbide or silicide of a transition metal, the gap in r²SCAN can be too wide as well as too narrow."], "values": {"mean_charges_e": {"Zr": 0.74, "In": -1.24, "S": -1.93}, "mean_basin_volumes_Å3": {"Zr": 19.7, "In": 31.2, "S": 21.0}}, "structure": {"cell": {"a": 9.305}, "sites": [["Zr", "24e", 0.2671, 0, 0], ["In", "8c", 0.25, 0.25, 0.25], ["S", "4a", 0, 0, 0]], "relaxed_in": "r²SCAN", "starting_structure": "a calculated one from the Alexandria database"}, "ground_state": {"method": "r²SCAN", "program": "our DFT code", "energy_above_hull_meV_per_atom": 76, "magnetic_order": "none"}, "run_times": {"this_property": ["Our DFT code, r²SCAN single point with Bader charges (9 atoms, 6×6×6 k-mesh): 10 s on 4 vCPUs (AMD EPYC)."]}}